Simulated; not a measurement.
{"formula": "LuPu2O6", "space_group": "Immm", "property": "band gap", "method": {"name": "HSE06, without phonons or spin–orbit coupling", "program": "The DFT code, with its own PAW data", "known_error": "We have no test on such magnets, and in our tests on four magnetic dioxides of actinides HSE06 missed the measured gap by 0.3 eV on average."}, "notes": ["HSE06 with spin–orbit coupling isn't set up here for magnets.", "Spin–orbit coupling, which is left out, splits a partly filled f shell, and may change this gap markedly.", "The remaining notes are on the crystal's structure and ground state.", "A partly filled 5f shell has several states in r²SCAN, and a calculation can end in one that is up to 0.1 eV per atom above the lowest, with another gap and another ranking of the magnetic orders.", "r²SCAN can give a metal moments that are too large, or that the real one lacks, and can choose the wrong order."], "caution": "The crystal's structure or ground state is in some doubt; see the notes after the results.", "structure": {"cell": {"a": 3.754, "b": 5.289, "c": 11.293}, "sites": [["Lu", "2a", 0, 0, 0], ["Pu", "4i", 0, 0, 0.3355], ["O", "4h", 0, 0.2444, 0.5], ["O", "8l", 0, 0.2527, 0.1685]], "relaxed_in": "r²SCAN", "starting_structure": "a guess, made by putting other elements into another crystal's structure, and relaxing or resizing it with learned potentials"}, "values": {"band_gap_eV": 0.82, "gap_type": null, "least_direct_gap_eV": null, "band_gap_with_spin_orbit_eV": null}, "ground_state": {"method": "r²SCAN", "program": "dft", "energy_above_hull_meV_per_atom": 0, "band_gap_eV": 0.0, "band_gap_with_spin_orbit_eV": 0.0, "magnetic_order": "ferromagnetic"}, "notes_on_the_results": {"notes": ["By itself the majority spin has a gap of 0.82 eV, and the minority spin one of 4.17.", "The band edges were sought over the whole zone, but the least direct gap wasn't.", "HSE06's state is the lowest that the DFT code found in a search among other orbitals, spin states and valences, in the ground state's cell and magnetic order.", "It lies 8.9 meV per atom below the state that HSE06 reaches without a search, which has no gap.", "Atoms of Pu whose moments are alike in size in r²SCAN, at about 3.31 μB, have from 3.30 to 3.73 μB in it.", "Its electrons have less symmetry than the structure, which wasn't relaxed in that state.", "A distortion would probably widen the gap.", "The search can miss a lower state, and doesn't try orders of the charges or orbitals that need a larger cell.", "The gap is from a k-mesh of 135 points, and changes by under 1% on one of 336.", "The structure was relaxed as a metal's, since r²SCAN leaves it no gap.", "The remaining notes are on the crystal's structure and ground state.", "The ground state's moments on plutonium are the spins alone, without the orbital moments that spin–orbit coupling brings. The real moments on plutonium, and their order, may be quite different, or they may vanish.", "r²SCAN puts the filled 5f levels of plutonium too high and the empty ones too low, which can close a gap, and then makes its magnetic order unreliable. Such salts are usually insulators, so the real crystal may well have a gap."]}, "run_times": {"this_property": ["HSE06 single point (9 atoms, 135 k-points, spin-polarised): 2.2 min on 16 vCPUs (Intel Xeon).", "HSE06 search for a lower state of the electrons (9 atoms, 135 k-points, spin-polarised): 22 min on 16 vCPUs (Intel Xeon).", "HSE06 single point with a search for the band edges (9 atoms, 135 k-points, spin-polarised): 92 s on 16 vCPUs (Intel Xeon).", "HSE06 single point with a search for the band edges, on a denser k-mesh (9 atoms, 336 k-points, spin-polarised): 4.7 min on 16 vCPUs (Intel Xeon).", "Together these used 8.2 vCPU-hours."]}}